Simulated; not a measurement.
{"formula": "Ti3SiC2", "space_group": "P6_3/mmc", "property": "a first look at the mean thermal expansion and, from orthorhombic up, each axis's", "method": {"name": "quasi-harmonic phonons in a learned potential, starting from the crystal as relaxed in r²SCAN", "program": "the learned potential PET-OMAD", "settings": {"potential": "PET-OMAD"}, "run_in": "PET-OMAD", "by_quantity": ["bulk modulus: PET-OMAD, Reuss's bound at 300 K, on a structure that the potential relaxed and DFT didn't", "Grüneisen parameter: PET-OMAD, quasi-harmonic to first order, on a structure that the potential relaxed and DFT didn't, at 300 K", "heat capacity: PET-OMAD, quasi-harmonic to first order, at constant pressure, on a structure that the potential relaxed and DFT didn't, at 300 K", "linear thermal expansion: PET-OMAD, quasi-harmonic to first order, on a structure that the potential relaxed and DFT didn't, at 300 K; a mean over directions", "mean linear thermal expansion: PET-OMAD, quasi-harmonic to first order, on a structure that the potential relaxed and DFT didn't; a mean over directions"], "in_general": "The potential, not DFT, relaxes the crystal, whose phonons are calculated with it pulled and pushed. Grüneisen's relation gives the expansion, at the volume of 0 K. A potential's phonons can change erratically with strain. Which axis expands most is often wrong. The potential gives the forces and stresses. Our own scripts relax the crystal and take its compliance and force constants by finite differences, phonopy interpolates those, and the scripts sum over the modes.", "caveats": ["The phonons are on a dense mesh, with the crystal pulled and pushed a little. The axes are those of its cell in P6_3/mmc, with a = 3.04 and c = 17.58 Å. The values along them are very unsure: the length of our pulls alone can part two equivalent directions by 10 × 10⁻⁶/K, as it did when hcp Zr was treated as orthorhombic.", "In our test PET-OMAD ranked the axes rightly for only 11 of 22 crystals. It leaves out electrons, spins, defects, melting and other changes of phase, and any anharmonicity beyond the modes' shift with strain.", "This first-order formula was chosen here over the full quasi-harmonic one because it matched measured expansions better, and this crystal may have been among those compared."]}, "notes": ["Thermal expansion, quasi-harmonic to first order, in the learned potential PET-OMAD, which learned PBEsol. The potential itself relaxed the crystal, to 11.74 Å³ per atom, and every value here is for that structure, which DFT didn't relax. The phonons are on a dense mesh, with the crystal pulled and pushed a little. The axes are those of its cell in P6_3/mmc, with a = 3.04 and c = 17.58 Å. The values along them are very unsure: the length of our pulls alone can part two equivalent directions by 10 × 10⁻⁶/K, as it did when hcp Zr was treated as orthorhombic. In our test PET-OMAD ranked the axes rightly for only 11 of 22 crystals. It leaves out electrons, spins, defects, melting and other changes of phase, and any anharmonicity beyond the modes' shift with strain."], "structure": {"cell": {"a": 3.067, "c": 17.68}, "sites": [["Ti", "2a", 0, 0, 0], ["Ti", "4f", "1/3", "2/3", 0.1349], ["Si", "2b", 0, 0, 0.25], ["C", "4f", "1/3", "2/3", 0.5725]], "relaxed_in": "r²SCAN", "starting_structure": "a measured one from the Crystallography Open Database"}, "values": {"mean_linear_thermal_expansion_at_300_K_by_a_learned_potential_in_10⁻⁶/K": 7.3, "mean_linear_thermal_expansion_from_300_to_1000_K_by_a_learned_potential_in_10⁻⁶/K": 8.7, "mean_Grüneisen_parameter_at_300_K_by_a_learned_potential": 1.49, "thermal_pressure_coefficient_at_300_K_by_a_learned_potential_in_MPa/K": 3.87, "Reuss_bulk_modulus_at_300_K_by_a_learned_potential_in_GPa": "175.6 (and 181.5 at 0 K without vibrations)", "heat_capacity_at_constant_pressure_at_300_K_by_a_learned_potential_in_J/(K·mol_of_atoms)": 18.7, "thermal_expansion_along_a_at_300_K_by_a_learned_potential_in_10⁻⁶/K": 7.7, "thermal_expansion_along_b_at_300_K_by_a_learned_potential_in_10⁻⁶/K": 7.7, "thermal_expansion_along_c_at_300_K_by_a_learned_potential_in_10⁻⁶/K": 6.3}, "notes_on_the_results": {"notes": ["At 300 K the mean linear coefficient is 7.3 × 10⁻⁶/K: 7.7 across c and 6.3 along c. The mean coefficient is 2.5 at 100 K, 5.6 at 200 K, 8.1 at 400 K, 8.6 at 500 K, 9.0 at 700 K, 9.3 at 1000 K and 9.4 at 1300 K, and averages 8.7 from 300 to 1000 K. The modes and the stiffness are kept as at 0 K, so a real crystal's coefficient usually rises further when hot.", "At 300 K the coefficient is the mean Grüneisen parameter, 1.49, times the heat capacity, 2.60 J/(K cm³), over three times the bulk modulus, 177.5 GPa by Reuss's bound, all at the volume that zero-point motion gives at 0 K. The first two multiply to the thermal pressure coefficient, by which the pressure rises at fixed volume: 3.87 MPa/K.", "The lowest third of the modes, at 205 cm⁻¹ on average and with 63% of their kinetic energy on Ti, have a Grüneisen parameter of 1.58, and add 3.2 × 10⁻⁶/K to the mean coefficient. For the middle third (333 cm⁻¹, 81% on Ti) those are 1.55 and 2.8, and for the highest (624 cm⁻¹, 94% on C) 1.21 and 1.3.", "If the cell were held, the thermal pressure would grow by 3.93 across c and 3.72 along c, in MPa/K. The compliances that turn that into strain, at the volume of 0 K, are S₁₁ + S₁₂ = 2.77, S₁₃ = −0.85 and S₃₃ = 3.50 per TPa.", "Zero-point motion changes the static crystal's volume by +0.75%, and warming to 300 K by a further +0.35%. That takes the bulk modulus from the static crystal's 181.5 GPa to 175.6. The heat capacity at 300 K is 18.5 J/(K·mol of atoms) at constant volume, and 18.7 at constant pressure."]}, "run_times": {"this_calculation": ["The learned potential PET-OMAD, relaxation (12 atoms): 15 s on 4 vCPUs (Intel Xeon).", "The learned potential PET-OMAD, relaxation, and quasi-harmonic phonons in supercells (12-atom unit cell): 3.0 min on 4 vCPUs (Intel Xeon).", "Together these used 13 vCPU-minutes."]}}